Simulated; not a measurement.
{"formula": "Mn2ZrS4", "space_group": "P4_122", "property": "Bader charges", "method": {"name": "r²SCAN, with Bader's analysis of the density", "program": "our DFT code", "known_error": "In our tests on over 100 crystals, our DFT code's and VASP's mean charges of an element differed by 0.01 e in the median, and by about 0.3 e at most, in perchlorates, where our DFT code's match a calculation with all the electrons."}, "notes": ["A Bader charge is not an oxidation state: in a salt it's usually smaller, and in an alloy it also counts how the atoms share the space.", "Our own script averages the atoms' charges, and gives any maximum of the density on a bond between two like atoms of a non-metal or metalloid to those atoms.", "The remaining notes are on the crystal's structure and ground state.", "r²SCAN can choose the wrong magnetic order, or give one to a crystal that really has none."], "caution": "The crystal's structure or ground state is in some doubt; see the notes after the results.", "structure": {"cell": {"a": 7.469, "c": 10.508}, "sites": [["Mn", "4a", 0, 0.2458, 0], ["Mn", "4c", 0.2497, 0.2497, 0.375], ["Zr", "4b", 0.5, 0.2336, 0], ["S", "8d", 0.0104, 0.2484, 0.7558], ["S", "8d", 0.2534, 0.4857, 0.9942]], "relaxed_in": "r²SCAN", "starting_structure": "a calculated one from the Alexandria database"}, "values": {"mean_charges_e": {"Mn": 1.27, "Zr": 2.23, "S": -1.19}, "mean_basin_volumes_Å3": {"Mn": 12.7, "Zr": 12.5, "S": 27.1}}, "ground_state": {"method": "r²SCAN", "program": "our DFT code", "energy_above_hull_meV_per_atom": 21, "magnetic_order": "ferrimagnetic"}, "notes_on_the_results": {"notes": ["The remaining notes are on the crystal's structure and ground state.", "Without a U, the gap in r²SCAN of a compound with moments on an open d shell can be several times too narrow."]}, "run_times": {"this_property": ["Our DFT code, r²SCAN single point with Bader charges (28 atoms, 64 k-points, spin-polarised): 66 s on 16 vCPUs (AMD EPYC)."]}}